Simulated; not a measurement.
{"formula": "Ti2V", "space_group": "Cmmm", "property": "plasma frequency and Fermi velocity", "method": {"name": "r²SCAN", "program": "The DFT code and BoltzTraP2 26.3.1", "known_error": "In our tests on 28 metals, its plasma frequencies missed the measured ones by 13% in the median and were mostly too high, most of all in the magnets Fe and FeSn, at 1.7 and 2.6 times the measured."}, "notes": ["BoltzTraP2 interpolated the bands from 870 irreducible k-points. The sums over the Fermi surface are at 300 K, without spin–orbit coupling. The plasma frequency is Drude's, unscreened. All electrons are taken to have one mean free path λ, which isn't calculated. Correlations that make electrons heavier are left out.", "These are the figures of the magnetic order that is given, and can change much with that order.", "The remaining notes are on the crystal's structure and ground state.", "r²SCAN can give a metal moments that are too large, or that the real one lacks, and can choose the wrong order.", "r²SCAN's large moments on V made several metals' volumes over 5% too large in our tests."], "caution": "The crystal's structure or ground state is in some doubt; see the notes after the results.", "values": {"plasma_frequency_eV": 3.42, "rms_fermi_velocity_1e5_m_per_s": 2.52, "resistivity_times_mean_free_path_1e-16_ohm_m2": 11.4, "lowest_plasma_frequency_eV": 2.96, "highest_plasma_frequency_eV": 3.93, "resistivity_times_mean_free_path_along_best_axis_1e-16_ohm_m2": 8.01, "resistivity_times_mean_free_path_along_worst_axis_1e-16_ohm_m2": 15.5}, "structure": {"cell": {"a": 4.524, "b": 9.785, "c": 4.491}, "sites": [["Ti", "2a", 0, 0, 0], ["Ti", "2c", 0.5, 0, 0.5], ["Ti", "4i", 0, 0.3251, 0], ["V", "4j", 0, 0.1656, 0.5]], "relaxed_in": "r²SCAN", "starting_structure": "a calculated one from the Open Quantum Materials Database"}, "ground_state": {"method": "r²SCAN", "program": "dft", "energy_above_hull_meV_per_atom": 43, "magnetic_order": "antiferromagnetic"}, "notes_on_the_results": {"notes": ["The plasma frequency is 3.93 eV along c, 3.31 along a and 2.96 along b, with a root mean square of 3.42. On their own k-mesh, these sums have 1.17 states per eV and atom at the Fermi level.", "The resistivity times λ is 8.01 × 10⁻¹⁶ Ω m² along c, 13.4 along a and 15.5 along b, with a harmonic mean of 11.4.", "The remaining notes are on the crystal's structure and ground state.", "The crystal's relaxation began in space group Pmmn with 12 atoms in the primitive cell, and ended within 0.03 Å of the higher symmetry of space group Cmmm."]}, "run_times": {"this_property": ["r²SCAN single point with band energies, 5 runs (6 atoms, 864 k-points, spin-polarised): from 19 s (bands at 125 k-points) to 36 s (bands at 870 k-points) on 16 vCPUs (AMD EPYC), summing to 2.2 min.", "BoltzTraP2, band interpolation and Boltzmann transport, 3 runs (6 atoms): from 7 s (16 bands, 125 irreducible k-points) to 11 s (18 bands, 870 irreducible k-points) on 4 vCPUs (AMD EPYC), summing to 26 s.", "Together these used 37 vCPU-minutes."]}}